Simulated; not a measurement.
{"formula": "Rb5GaI6", "space_group": "C2/m", "property": "electric field gradients and quadrupole couplings", "method": {"name": "r²SCAN+rVV10", "program": "dft", "known_error": "In our tests on 74 crystals, 83 quadrupole couplings of various elements lay typically 10% from the measured ones, and within 25% four times in five, though small ones can be far off."}, "notes": ["The gradients are for atoms at rest. Vzz is the tensor's principal value of largest size. A coupling is the size of eQVzz/h, for the isotope's tabulated quadrupole moment Q (Stone, IAEA, INDC(NDS)-0833, 2021). A site's number counts its element's sites in the structure's order.", "Spin–orbit coupling is left out, which can move the gradients at and beside I. In our tests it moved some heavy elements' by next to nothing, and Bi's in Bi₂Se₃ by over half.", "The remaining notes are on the crystal's structure and ground state.", "The gap of a halide in r²SCAN+rVV10 is typically 25 to 35% too narrow, by our tests."], "caution": "Some of these results are doubtful; see the notes after them.", "structure": {"cell": {"a": 8.795, "b": 15.23, "c": 8.791, "beta": 109.54}, "sites": [["Rb", "2a", 0, 0, 0], ["Rb", "4g", 0, 0.3284, 0], ["Rb", "4h", 0, 0.1651, 0.5], ["Ga", "2d", 0, 0.5, 0.5], ["I", "4i", 0.2662, 0, 0.7421], ["I", "8j", 0.237, 0.3418, 0.7381]], "relaxed_in": "r²SCAN+rVV10", "starting_structure": "a calculated one from the Alexandria database"}, "values": {"sites": {"Rb1": {"Vzz_1e21_V_per_m2": -1.77, "asymmetry": 0.84, "isotope": "87Rb", "quadrupole_coupling_size_MHz": 5.73, "highest_NQR_line_MHz": 3.18}, "Rb2": {"Vzz_1e21_V_per_m2": -1.0, "asymmetry": 0.45, "isotope": "87Rb", "quadrupole_coupling_size_MHz": 3.22, "highest_NQR_line_MHz": 1.66}, "Rb3": {"Vzz_1e21_V_per_m2": 0.86, "asymmetry": 0.1, "isotope": "87Rb", "quadrupole_coupling_size_MHz": 2.77, "highest_NQR_line_MHz": 1.39}, "Ga": {"Vzz_1e21_V_per_m2": -0.057, "asymmetry": 0.13, "isotope": "69Ga", "quadrupole_coupling_size_MHz": 0.234, "highest_NQR_line_MHz": 0.117}, "I1": {"Vzz_1e21_V_per_m2": 7.38, "asymmetry": 0.25, "Vzz_axis": "along its bonds to Ga and Rb", "isotope": "127I", "quadrupole_coupling_size_MHz": 123, "highest_NQR_line_MHz": 36.4}, "I2": {"Vzz_1e21_V_per_m2": 7.3, "asymmetry": 0.15, "Vzz_axis": "along its bonds to Ga and Rb", "isotope": "127I", "quadrupole_coupling_size_MHz": 121, "highest_NQR_line_MHz": 36.3}}}, "ground_state": {"method": "r²SCAN+rVV10", "program": "dft", "energy_above_hull_meV_per_atom": 49, "magnetic_order": "none"}, "notes_on_the_results": {"notes": ["By Löwdin's projections, I1's p orbital along the axis of Vzz holds 1.83 electrons, and the two across it 1.91 each on average; I2's p orbital along the axis of Vzz holds 1.83 electrons, and the two across it 1.91 each on average. These counts move charge from anions to cations, so they compare only between sites with like neighbours, and to about 0.03 electron. In our tests an imbalance of under 0.2 electron followed the gradient poorly.", "Where the asymmetry is near 1, Vzz's sign and axis say little."]}, "run_times": {"this_property": ["r²SCAN+rVV10 single point with electric field gradients (12 atoms, 80 k-points): 13 s on 16 vCPUs (Intel Xeon).", "r²SCAN+rVV10 single point (12 atoms, 80 k-points): 17 s on 16 vCPUs (Intel Xeon).", "Together these used 8.0 vCPU-minutes."]}}